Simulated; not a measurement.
{"formula": "Ba2In17", "space_group": "R-3m", "property": "relaxed structure and formation energy", "method": {"name": "r²SCAN", "program": "dft", "known_error": "On alloys and other crystals with few anions or none in our tests, it missed measured formation enthalpies by 0.05 eV per atom and volumes by 1.5% on average. Its competing phases and elements may have used any of our builds. Put on one zero, their energies agreed within 0.13 meV per atom in nine of ten, but about one magnetic run in fifty ended in another state."}, "notes": ["The hull is built from a list of measured and predicted phases of these elements, in the same method. Most of those were relaxed by a learned potential and then loosely by DFT, which in a few left the potential's cell as it was.", "The states at the Fermi level are averaged over about 0.1 eV.", "A label such as In1 counts that element's sites, in the structure's order.", "The formation energy is relative to bcc Ba and tetragonal In.", "Our list of phases has no other structure of this formula, so none was compared."], "structure": {"cell": {"a": 10.784, "c": 16.189}, "sites": [["Ba", "6c", 0, 0, 0.3361], ["In", "6c", 0, 0, 0.0989], ["In", "9d", 0.5, 0, 0.5], ["In", "18f", 0.292, 0, 0], ["In", "18h", 0.1617, 0.8383, 0.4784]], "relaxed_in": "r²SCAN", "before_relaxation": {"source": "a calculated one from the Alexandria database", "space_group": "R-3m", "cell": {"a": 10.947, "c": 16.223}, "sites": [["Ba", "6c", 0, 0, 0.3403], ["In", "6c", 0, 0, 0.0991], ["In", "9d", 0.5, 0, 0.5], ["In", "18f", 0.2948, 0, 0], ["In", "18h", 0.1623, 0.8377, 0.4791]]}}, "values": {"formation_energy_eV_per_atom": -0.205, "energy_above_hull_meV_per_atom": 70, "cohesive_energy_eV_per_atom": 2.57, "band_gap_eV": 0.0, "states_at_fermi_level_per_eV_per_atom": 0.42, "unenhanced_sommerfeld_coefficient_mJ_per_K2_per_mol_of_atoms": 0.98, "density_g_per_cm3": 6.8, "volume_Å3_per_atom": 28.61, "magnetic_order": "none", "dimensions_of_bonding": 3, "is_polar": false, "nearest_neighbours_Å": {"In–In": 3.1, "Ba–In": 3.8}, "neighbours": {"Ba": "19 In at 3.80 to 4.26 Å", "In1": "13 In at 3.20 to 3.53 Å and 1 Ba at 3.84 Å", "In2": "10 In (4 at 3.15, 4 at 3.18 and 2 at 3.30 Å) and 2 Ba at 4.15 Å [icosahedron]", "In3": "10 In at 3.15 to 3.53 Å and 2 Ba at 3.84 Å [distorted icosahedron]", "In4": "9 In at 3.10 to 3.52 Å and 3 Ba (1 at 3.80, 1 at 4.00 and 1 at 4.26 Å)"}, "lowest_mixture_of_other_formulas": [{"formula": "BaIn7", "space_group": "P4/mmm", "share_of_atoms": 0.842, "formation_energy_eV_per_atom": -0.326, "structure_is_by_analogy": true}, {"formula": "In", "share_of_atoms": 0.158}], "energy_above_that_mixture_meV_per_atom": 70}, "notes_on_the_results": {"notes": ["DFT reaches this structure both by itself and after a learned potential has taken the relaxation's first steps. No distortion of lower symmetry was looked for, except any that an order of spins or orbitals brings, so the crystal may be unstable against one.", "No moments survive from a start with parallel spins."]}, "run_times": {"relaxation_and_ground_state": ["The learned potential PET-MAD, first guess at the structure, which DFT may not use (19 atoms): 18 s on 4 vCPUs (AMD EPYC).", "r²SCAN single point, 3 runs (19 atoms): from 11 s (80 k-points, light settings) to 24 s (3×3×3 k-mesh, spin-polarised) on 4 vCPUs (Intel Xeon), summing to 58 s.", "r²SCAN single point, 2 runs (19 atoms): 9 s (175 k-points) and 9 s (80 k-points, spin-polarised, light settings) on 16 vCPUs (AMD EPYC).", "r²SCAN relaxation, 2 runs (19 atoms, 5 steps): 9 s (32 k-points) and 13 s (80 k-points) on 16 vCPUs (AMD EPYC).", "r²SCAN single point with band energies (19 atoms, 108 k-points, bands at 50 k-points): 31 s on 16 vCPUs (Intel Xeon).", "Together these used 24 vCPU-minutes."]}}